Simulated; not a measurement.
{"formula": "Nb2Se3", "space_group": "C2/m", "property": "Bader charges", "method": {"name": "r²SCAN, with Bader's analysis of the density", "program": "our DFT code", "known_error": "In our tests on over 100 crystals, our DFT code's and VASP's mean charges of an element differed by 0.01 e in the median, and by about 0.3 e at most, in perchlorates, where our DFT code's match a calculation with all the electrons."}, "notes": ["Sites are numbered by element in the order of the structure's list, and are given only where an element's atoms differ by 0.05 e or more.", "A Bader charge is not an oxidation state: in a salt it's usually smaller, and in an alloy it also counts how the atoms share the space.", "Our own script averages the atoms' charges, and gives any maximum of the density on a bond between two like atoms of a non-metal or metalloid to those atoms.", "Electrons between the atoms, as in an electride, count as an atom's unless the density has a maximum there."], "caution": "The crystal's structure or ground state is in some doubt; see the notes after the results.", "values": {"mean_charges_e": {"Nb": 1.33, "Se": -0.88}, "charges_of_unlike_sites_e": {"Nb1": 1.29, "Nb2": 1.36, "Se1": -0.87, "Se2": -0.86, "Se3": -0.92}, "mean_basin_volumes_Å3": {"Nb": 14.4, "Se": 25.0}}, "structure": {"cell": {"a": 14.25, "b": 3.464, "c": 10.039, "beta": 123.05}, "sites": [["Nb", "4i", 0.1645, 0, 0.3776], ["Nb", "4i", 0.2548, 0, 0.1289], ["Se", "4i", 0.0954, 0, 0.8298], ["Se", "4i", 0.3699, 0, 0.4609], ["Se", "4i", 0.3767, 0, 0.8468]], "relaxed_in": "r²SCAN", "starting_structure": "a calculated one from the Alexandria database"}, "ground_state": {"method": "r²SCAN", "program": "our DFT code", "energy_above_hull_meV_per_atom": 38, "magnetic_order": "ferromagnetic", "kind_of_order_is_decided_in_this_method": false}, "notes_on_the_results": {"notes": ["The remaining notes are on the crystal's structure and ground state.", "The magnetic order is undecided, since the lowest states are too close to rank with confidence. DFT often gives a metal weak moments that the real one lacks, so this one's may not be real."]}, "run_times": {"this_property": ["Our DFT code, r²SCAN single point with Bader charges (10 atoms, 450 k-points, spin-polarised): 44 s on 16 vCPUs (AMD EPYC)."]}}